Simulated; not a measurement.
{"property": "binding energies and charge levels of a defect pair", "host": "monoclinic HfO₂", "formula": "HfO2", "space_group": "P2_1/c", "defect": "Ti on a site of Hf next to an interstitial H", "symbol": "Ti_Hf–H_i", "method": "The defects' values and the gaps are calculated by DFT, and not measured. The main ones are the hybrid HSE06's, with PBE0's and r²SCAN's beside them where those were obtained. The program is the DFT code, a plane-wave PAW code, at 420 eV, with one mean-value k-point in each supercell. In every functional the cell is held at r²SCAN's lattice, and the host's sites and the distances between them are r²SCAN's. At each charge r²SCAN relaxed many starts in the small cell (sites, bonds made or broken, spins and random moves), and the best of those in the main cell. HSE06 then relaxed the best few at the charges that might be stable, with further starts where a carrier might settle on one atom. PBE0, whose gap is wider, relaxed HSE06's lowest states again. Charged cells have Kumagai and Oba's correction (Phys. Rev. B 89, 195205), by our own code, with the static permittivity. Band edges are the perfect crystal's in the same functional, a hybrid's from a coarse mesh plus r²SCAN's change to a fine one, and they aren't shifted to the measured gap. As a check of the size, r²SCAN's lowest structures were relaxed again in the large cell. There is no spin–orbit coupling, dispersion term or vibrational energy. Each run's spin is collinear and fixed. Open shells with no net spin were tried only on dangling bonds in a covalent crystal, or where some moments had turned over by themselves. Holes on separate anions were mostly tried only with parallel spins, so their net spin is undecided.", "known_error": "Against 60 measured levels of pairs, most of them in Si and none a deep one in an oxide, this method's HSE06 missed by 0.09 eV on average and by at most 0.42, so close levels or spins may be in the wrong order, and 14 of the 60 came out metastable or at or beyond a band's edge. Against 18 measured binding energies HSE06 missed by 0.21 eV on average and by at most 0.74, nearly always binding too strongly. Other functionals' values weren't checked against measurements. Levels in wide-gap oxides and nitrides are probably less sure, since they move with the share of exact exchange. The large cell moved about 95% of r²SCAN's levels and bindings by 0.09 eV or less, though it tends to move a layered host's further. Searching 61 defects again, with three times the random moves, found a lower state in HSE06 for 5 of them, by 0.2 to 0.5 eV, and at 7 of 183 stable charges.", "definitions": "The two parts are nearest neighbours of their kinds of site, and an interstitial lies beside its partner or on an atom beside it. A binding energy is the separate parts' energy less the pair's, so it's positive where they attract. At a fixed charge the parts share it in the cheapest way that their counted states allow, which may leave a hole (h⁺) or an electron (e⁻) to the crystal. At a given Fermi level each has its own stable charge, and electrons come and go at that level. A neutral defect is the lowest of its neutral state and its charged ones with their carriers given to the crystal, at the band's edge or self-trapped. Each charge has the lowest sites, shape and spin that were found for it, so a level may join states on unlike sites. Levels are thermodynamic. Stable charges, structures and unlabelled values are HSE06's. A level at or just beyond an edge is of a localised state, and may lie inside the real gap, above all where HSE06's is too narrow. Another functional's values are for the same charges, from its own valence band, and may lie outside its own gap. They're left out where no such state was obtained in it, or its lowest isn't counted. A state isn't counted if a carrier has over 30% of its weight spread on the far half of the atoms, so shallow, hydrogen-like levels are missing, and such a donor or acceptor shows as charged across the gap. Nor is one in which the host breaks down at an extreme charge, by joining its anions with more holes than the parts bring or by further atoms leaving their sites, though most that have a milder charge's shape do count, as do most pairs with v_O at +2. Such states weren't searched in full. A state's energy is its cell's less the perfect cell's, with its electrons exchanged at the valence band's top and no reservoir for its atoms. Its nearest atoms are in Å from its middle. An atom's moment is the spin in its share of the cell, which can be a neighbour's dangling bond's. A small v is a vacancy.", "band_gap_eV": {"HSE06": 5.69, "PBE0": 6.45, "r2SCAN": 4.59}, "binding_energies": {"at_fixed_charge": [{"reaction": "Ti_Hf(0) + H_i(+1) → Ti_Hf–H_i(+1)", "binding_eV": {"HSE06": 0.19, "PBE0": 0.19, "r2SCAN": 0.17, "r2SCAN_in_the_large_cell": 0.17}}, {"reaction": "Ti_Hf(-1) + H_i(+1) → Ti_Hf–H_i(0)", "binding_eV": {"HSE06": 0.59, "PBE0": 0.6, "r2SCAN": 0.58, "r2SCAN_in_the_large_cell": 0.59}}, {"reaction": "Ti_Hf(-1) + H_i(-1) → Ti_Hf–H_i(-2)", "binding_eV": {"HSE06": -0.08, "PBE0": -0.08, "r2SCAN": -0.07, "r2SCAN_in_the_large_cell": -0.09}}, {"reaction": "Ti_Hf(-2) + H_i(-1) → Ti_Hf–H_i(-3)", "binding_eV": {"HSE06": -0.25, "PBE0": -0.25, "r2SCAN": -0.26, "r2SCAN_in_the_large_cell": -0.29}}], "by_fermi_level_in_HSE06": [{"fermi_level": "the host's own trapped hole's", "reaction": "Ti_Hf(+1) + H_i(+1) + e⁻ → Ti_Hf–H_i(+1)", "binding_eV": {"HSE06": -0.01}}, {"fermi_level": "mid-gap", "reaction": "Ti_Hf(0) + H_i(+1) → Ti_Hf–H_i(+1)", "binding_eV": {"HSE06": 0.19}}, {"fermi_level": "the conduction band's bottom", "reaction": "Ti_Hf(-2) + H_i(-1) → Ti_Hf–H_i(-3)", "binding_eV": {"HSE06": -0.25}}], "between_neutral_defects_in_HSE06": {"binding_eV": {"HSE06": 2.3}, "with_their_carriers_in_the_crystal": []}}, "stable_charges_in_HSE06": [1, 0, -2, -3], "charge_transition_levels": [{"transition": "(+1/0)", "above_valence_band_eV": {"HSE06": 3.33, "PBE0": 3.71, "r2SCAN": 2.92, "r2SCAN_in_the_large_cell": 2.92}, "below_conduction_band_in_HSE06_eV": 2.36}, {"transition": "(0/-2)", "above_valence_band_eV": {"HSE06": 4.39, "PBE0": 4.78, "r2SCAN": 3.57, "r2SCAN_in_the_large_cell": 3.58}, "below_conduction_band_in_HSE06_eV": 1.3}, {"transition": "(-2/-3)", "above_valence_band_eV": {"HSE06": 5.48, "PBE0": 5.88, "r2SCAN": 4.64, "r2SCAN_in_the_large_cell": 4.65}, "below_conduction_band_in_HSE06_eV": 0.2}], "levels_of_metastable_charges_between": [{"transition": "(0/-1)", "above_valence_band_eV": {"HSE06": 4.69, "r2SCAN": 3.53}, "below_conduction_band_in_HSE06_eV": 1.0}, {"transition": "(-1/-2)", "above_valence_band_eV": {"HSE06": 4.09, "r2SCAN": 3.62}, "below_conduction_band_in_HSE06_eV": 1.6}], "parts_alone": {"Ti_Hf": {"stable_charges_in_HSE06": [1, 0, -1, -2], "charge_transition_levels": [{"transition": "(+1/0)", "above_valence_band_eV": {"HSE06": 0.31, "PBE0": 0.69}, "below_conduction_band_in_HSE06_eV": 5.38}, {"transition": "(0/-1)", "above_valence_band_eV": {"HSE06": 3.74, "PBE0": 4.12, "r2SCAN": 3.33, "r2SCAN_in_the_large_cell": 3.33}, "below_conduction_band_in_HSE06_eV": 1.95}, {"transition": "(-1/-2)", "above_valence_band_eV": {"HSE06": 5.31, "PBE0": 5.71, "r2SCAN": 4.45, "r2SCAN_in_the_large_cell": 4.45}, "below_conduction_band_in_HSE06_eV": 0.38}]}, "H_i": {"stable_charges_in_HSE06": [1, -1], "charge_transition_levels": [{"transition": "(+1/-1)", "above_valence_band_eV": {"HSE06": 4.05, "PBE0": 4.44, "r2SCAN": 3.25, "r2SCAN_in_the_large_cell": 3.24}, "below_conduction_band_in_HSE06_eV": 1.63}], "levels_of_metastable_charges_between": [{"transition": "(+1/0)", "above_valence_band_eV": {"HSE06": 5.44, "r2SCAN": 4.51}, "below_conduction_band_in_HSE06_eV": 0.25}, {"transition": "(0/-1)", "above_valence_band_eV": {"HSE06": 2.67, "r2SCAN": 1.98}, "below_conduction_band_in_HSE06_eV": 3.02}]}}, "states": [{"method": "HSE06", "charge": 1, "stable_for_fermi_levels_eV": [0.0, 3.33], "net_spin_μB": 0, "structure": "One Ti lies on a 7-fold site of Hf, with 7 O at 1.84 to 2.35 Å and 1 H at 2.30 Å. One H lies between the sites, with 1 O at 0.97 Å. Those two atoms are 2.30 Å apart.", "energy_eV": {"HSE06": 13205.667}, "of_which_Kumagai_Oba_correction_eV": -0.036, "nearest_atoms": ["Ti 0.48 1.02 0.26", "H -0.48 -1.02 -0.26", "O -1.13 -0.33 -0.06", "O -0.74 2.23 0.92", "O 1.92 1.93 -0.68", "O -0.32 1.50 -1.55", "O 1.45 -0.71 -0.98", "O 1.03 -0.51 1.56", "O 1.54 1.92 1.84", "O -0.78 -2.79 0.90", "O -0.87 -1.08 -2.67", "Hf -2.58 -1.82 0.72", "Hf -2.04 0.44 -1.98", "Hf 0.85 -2.19 -2.42"], "next_state_found": {"method": "HSE06", "higher_by_eV": {"HSE06": 0.04}, "net_spin_μB": 0, "structure": "One Ti lies on a 7-fold site of Hf, with 7 O at 1.94 to 2.19 Å and 1 H at 2.25 Å. One H lies between the sites, with 1 O at 0.97 Å. Those two atoms are 2.25 Å apart."}}, {"method": "HSE06", "charge": 0, "stable_for_fermi_levels_eV": [3.33, 4.39], "net_spin_μB": 1, "structure": "One Ti lies on a 7-fold site of Hf, with 7 O at 2.07 to 2.20 Å and 1 H at 2.20 Å. One H lies between the sites, with 1 O at 0.98 Å. Those two atoms are 2.20 Å apart. Its largest moments, in μB, are 0.89 on Ti.", "energy_eV": {"HSE06": 13208.997}, "of_which_Kumagai_Oba_correction_eV": 0, "nearest_atoms": ["Ti 1.08 0.08 -0.21", "H -1.08 -0.08 0.21", "O -0.83 -0.89 -0.29", "O -0.26 1.47 0.57", "O 0.24 0.66 -2.02", "O 2.57 1.18 -1.18", "O 1.60 -1.40 1.25", "O 2.04 -1.51 -1.36", "O 2.10 1.09 1.46", "O -2.59 1.15 -1.13", "O -3.04 1.06 1.48", "Hf -1.51 -0.35 -2.37", "O -1.25 -1.92 2.18", "Hf -2.01 -2.62 0.31", "Hf -1.93 2.63 0.28", "O -3.03 -1.52 -1.35"], "next_state_found": {"method": "HSE06", "higher_by_eV": {"HSE06": 0.08}, "net_spin_μB": 1, "structure": "One Ti lies on a 7-fold site of Hf, with 7 O at 2.00 to 2.34 Å and 1 H at 2.52 Å. One H lies between the sites, with 1 O at 0.97 Å. Those two atoms are 2.52 Å apart. Its largest moments, in μB, are 0.90 on Ti."}}, {"method": "HSE06", "charge": -1, "stable_for_fermi_levels_eV": null, "net_spin_μB": 0, "structure": "One Ti lies on a 7-fold site of Hf, with 1 H at 1.62 Å and 7 O at 1.93 to 2.41 Å. One H lies between the sites, with 1 Ti at 1.62 Å, 6 O at 2.07 to 2.41 Å and 1 Hf at 2.45 Å. Those two atoms are 1.62 Å apart.", "energy_eV": {"HSE06": 13213.686}, "of_which_Kumagai_Oba_correction_eV": 0.214}, {"method": "HSE06", "charge": -2, "stable_for_fermi_levels_eV": [4.39, 5.48], "net_spin_μB": 1, "structure": "One H lies between the sites, with 2 Hf at 1.98 to 1.99 Å and 4 O at 2.16 to 2.25 Å. One Ti lies on a 7-fold site of Hf, with 7 O at 1.96 to 2.40 Å. Those two atoms are 3.03 Å apart. Its largest moments, in μB, are 0.90 on Ti.", "energy_eV": {"HSE06": 13217.772}, "of_which_Kumagai_Oba_correction_eV": 0.577, "nearest_atoms": ["H -1.39 -0.25 0.55", "Ti 1.39 0.25 -0.55", "O -0.04 -1.03 -0.95", "Hf -1.42 -2.17 0.05", "Hf -1.89 -0.16 2.47", "O 0.28 1.77 0.23", "O 0.66 0.97 -2.36", "O 2.98 1.39 -1.45", "O -3.25 -1.27 1.00", "O -2.64 1.40 1.20", "O 2.06 -1.22 0.97", "O -0.80 -1.84 2.02", "O 2.56 -1.30 -1.69", "O 2.61 1.35 1.20", "Hf -3.65 0.26 -0.42", "O -2.10 1.39 -1.43", "O -2.57 -1.23 -1.63", "O -0.18 0.90 2.83"], "next_state_found": {"method": "HSE06", "higher_by_eV": {"HSE06": 0.03}, "net_spin_μB": 1, "structure": "One H lies between the sites, with 2 Hf at 1.99 to 2.01 Å and 4 O at 2.17 to 2.25 Å. One Ti lies on a 7-fold site of Hf, with 7 O at 1.98 to 2.35 Å. Those two atoms are 3.17 Å apart. Its largest moments, in μB, are 0.90 on Ti."}}, {"method": "HSE06", "charge": -3, "stable_for_fermi_levels_eV": [5.48, 5.69], "net_spin_μB": 2, "structure": "One H lies between the sites, with 2 Hf at 1.99 Å and 4 O at 2.17 to 2.26 Å. One Ti lies on a 7-fold site of Hf, with 7 O at 2.12 to 2.35 Å. Those two atoms are 3.10 Å apart. Its largest moments, in μB, are 1.62 on Ti.", "energy_eV": {"HSE06": 13223.255}, "of_which_Kumagai_Oba_correction_eV": 1.142, "nearest_atoms": ["H -1.43 -0.24 0.53", "Ti 1.43 0.24 -0.53", "Hf -1.95 -0.17 2.45", "Hf -1.46 -2.16 0.01", "O -0.14 -1.10 -1.02", "O 0.18 1.83 0.25", "O -2.70 1.40 1.19", "O -3.30 -1.27 0.98", "O 0.62 0.98 -2.41", "O 2.04 -1.27 1.01", "O 3.05 1.43 -1.55", "O -0.85 -1.85 2.00", "O 2.55 -1.35 -1.72", "O 2.58 1.36 1.19", "Hf -3.70 0.26 -0.44", "O -2.16 1.39 -1.45", "O -2.66 -1.23 -1.66", "O -0.24 0.90 2.83"], "next_state_found": {"method": "HSE06", "higher_by_eV": {"HSE06": 0.48}, "net_spin_μB": 2, "structure": "One Ti lies 0.40 Å from a 7-fold site of Hf, with 1 H at 1.89 Å and 7 O at 2.09 to 2.65 Å. One H lies between the sites, with 1 Hf at 1.87 Å, 1 Ti at 1.89 Å and 1 O at 2.15 Å. Those two atoms are 1.89 Å apart. Its largest moments, in μB, are 1.53 on Ti."}}, {"method": "HSE06", "charge": -4, "stable_for_fermi_levels_eV": null, "net_spin_μB": 1, "structure": "One H lies between the sites, with 1 Ti at 1.82 Å, 1 Hf at 1.89 Å and 1 O at 2.18 Å. One Ti lies 0.61 Å from a 7-fold site of Hf, with 1 H at 1.82 Å, 5 O at 2.07 to 2.41 Å and 1 Hf at 2.61 Å. Those two atoms are 1.82 Å apart. Of the host's other atoms, these have drawn together: Hf–O from 3.75 to 2.78 Å. Its largest moments, in μB, are 0.82 on Ti.", "energy_eV": {"HSE06": 13230.216}, "of_which_Kumagai_Oba_correction_eV": 1.897}, {"method": "HSE06", "charge": -5, "stable_for_fermi_levels_eV": null, "net_spin_μB": 0, "structure": "One Ti lies 0.53 Å from a 7-fold site of Hf, with 6 O at 1.98 to 2.51 Å and 1 Hf at 2.68 Å. One H lies between the sites, with 2 Hf at 1.90 to 1.99 Å and 4 O at 2.15 to 2.22 Å. Those two atoms are 2.93 Å apart.", "energy_eV": {"HSE06": 13237.221}, "of_which_Kumagai_Oba_correction_eV": 2.82}], "search": {"charges_tried": [-5, -4, -3, -2, -1, 0, 1, 2, 3], "r2SCAN_relaxations_in_the_small_cell": 528, "r2SCAN_relaxations_in_the_main_cell": 57, "HSE06_relaxations": 29}, "host_crystal": {"lattice": "relaxed in r²SCAN", "primitive_cell_Å": ["5.1140 0.0000 -0.0063", "0.0000 5.1815 0.0000", "-0.8642 0.0000 5.2243"], "atoms_Å": ["Hf 0.8923 0.2168 1.5230", "Hf 3.3574 4.9648 3.6950", "Hf 3.7896 2.8075 1.0828", "Hf 0.4602 2.3740 4.1351", "O -0.1845 3.8465 2.7241", "O 4.4343 1.3350 2.4938", "O 4.0022 1.2557 5.1060", "O 0.2476 3.9258 0.1120", "O 1.6318 0.8613 3.4243", "O 2.6180 4.3202 1.7937", "O 2.1859 3.4521 4.4058", "O 2.0639 1.7294 0.8121"], "static_permittivity_in_r2SCAN_xx_yy_zz": [19.8, 18.3, 15.0], "supercells": {"small": {"atoms": 96, "nearest_image_Å": 10.6}, "main": {"atoms": 144, "nearest_image_Å": 12.4, "matrix": [[-1, 2, -1], [1, 2, 1], [2, -1, -1]], "k_point": [0.23, -0.23, -0.208]}, "large": {"atoms": 288, "nearest_image_Å": 15.9}}}, "notes_on_the_results": {"notes_with_values_in_HSE06_unless_they_name_another_method": ["In HSE06 the host traps a hole by itself, 0.10 eV from the band's edge, so a further one that a defect holds no more than 0.05 eV deeper isn't counted."]}, "run_times": ["search of many r²SCAN relaxations, four at a time, in the small cell, 12 runs (96 to 97 atoms): 1,681 to 6,591 s each on 16 vCPUs (AMD EPYC, Intel Xeon).", "r²SCAN relaxation, in the main cell, 58 runs: 79 to 604 s each on 8 vCPUs (AMD EPYC, Intel Xeon).", "HSE06 band edges, in the primitive cell (12 atoms): 17 s on 32 vCPUs (AMD EPYC).", "r²SCAN band edges, in the primitive cell, 2 runs (12 atoms): 8 to 42 s each on 32 vCPUs (AMD EPYC).", "HSE06 relaxation, in the main cell, 30 runs: 7 to 31 s each on one H100.", "r²SCAN relaxation, in the large cell: 94 s on 32 vCPUs (AMD EPYC).", "r²SCAN relaxation, in the large cell, 4 runs: 7 to 13 s each on one H100.", "PBE0 relaxation, in the main cell, 6 runs: 7 to 16 s each on one H100.", "PBE0 band edges, in the primitive cell (12 atoms): 15 s on 32 vCPUs (AMD EPYC)."]}